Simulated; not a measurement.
{"series": "The resistance of the Σ3 (552)/(112)[1-10] asymmetric tilt boundary in cubic conductors", "what_changes": "the conductor, and with it any crystal structure and the boundary's lowest form, such as which element lies on its plane", "about": "These values are gathered from the members' own records, and the series may have further members that aren't given here. A pair of members is compared in the methods that have both. The methods disagree on it if two put it in opposite orders, each by more than any stated margin, and it's otherwise too close to tell if one is within that margin. Signs are counted likewise. A percentage is null where the mean size is within the margin. Agreement between methods doesn't show that they're right.", "quantities": [{"quantity": "the specific resistance at 300 K, in fΩ m²", "methods_and_checks": [{"for": ["Cu (fcc)", "Al (fcc)", "Mo (bcc)", "Nb (bcc)", "Rh (fcc)"], "about": "Landauer transmission from plane-wave DFT, in r²SCAN, PBEsol and LAK (the meta-GGA of Lebeda, Aschebrock and Kümmel), across one flat, ordered boundary that r²SCAN relaxed from potentials' proposals. The resistance leaves out the perfect crystals' ballistic one. This method missed its lab check. As a share of what measured polycrystals show for each boundary crossed, which is itself uncertain by up to twofold, the median resistance of clean coincidence boundaries was about 90% in Al, 20% in Cu and 20% in Ni. Against less certain measurements it was about 50% in Au and 80% in Mo. Aluminium's coherent twin resisted 9 times as much as in its one measurement, in each of two programs. Earlier studies by this method missed too, as real boundaries in bulk metals resisted more than the calculated ones."}, {"for": ["CoAl (CsCl type)"], "about": "The resistance leaves out the perfect crystals' ballistic one. We found no usable measurement of the resistance of a boundary or fault in such a compound. On elemental metals' clean boundaries this method missed its lab check, as in earlier studies, since real polycrystals resisted up to several times as much."}, {"for": ["Ir (fcc)", "Ta (bcc)", "W (bcc)"], "about": "Landauer transmission from plane-wave DFT, in r²SCAN, PBEsol, LAK (the meta-GGA of Lebeda, Aschebrock and Kümmel) and PBEsol+SOC (with spin–orbit coupling), across one flat, ordered boundary that r²SCAN relaxed from potentials' proposals. The resistance leaves out the perfect crystals' ballistic one. This method missed its lab check. As a share of what measured polycrystals show for each boundary crossed, which is itself uncertain by up to twofold, the median resistance of clean coincidence boundaries was about 90% in Al, 20% in Cu and 20% in Ni. Against less certain measurements it was about 50% in Au and 80% in Mo. Aluminium's coherent twin resisted 9 times as much as in its one measurement, in each of two programs. Earlier studies by this method missed too, as real boundaries in bulk metals resisted more than the calculated ones."}, {"for": ["IrAl (CsCl type)"], "about": "Landauer transmission from plane-wave DFT, in r²SCAN, PBEsol, LAK (the meta-GGA of Lebeda, Aschebrock and Kümmel) and PBEsol+SOC (with spin–orbit coupling), across one flat, ordered boundary that r²SCAN relaxed from potentials' proposals. The resistance leaves out the perfect crystals' ballistic one. We found no usable measurement of the resistance of a boundary or fault in such a compound. On elemental metals' clean boundaries this method missed its lab check, as in earlier studies, since real polycrystals resisted up to several times as much."}, {"for": ["NiAl (CsCl type)", "RhAl (CsCl type)"], "about": "Landauer transmission from plane-wave DFT, in r²SCAN, PBEsol and LAK (the meta-GGA of Lebeda, Aschebrock and Kümmel), across one flat, ordered boundary that r²SCAN relaxed from potentials' proposals. The resistance leaves out the perfect crystals' ballistic one. We found no usable measurement of the resistance of a boundary or fault in such a compound. On elemental metals' clean boundaries this method missed its lab check, as in earlier studies, since real polycrystals resisted up to several times as much."}, {"for": ["RuAl (CsCl type)"], "about": "Landauer transmission from plane-wave DFT, in r²SCAN, PBEsol and LDA, across one flat, ordered boundary that r²SCAN relaxed from potentials' proposals. The resistance leaves out the perfect crystals' ballistic one. We found no usable measurement of the resistance of a boundary or fault in such a compound. On elemental metals' clean boundaries this method missed its lab check, as in earlier studies, since real polycrystals resisted up to several times as much."}, {"for": ["V (bcc)"], "about": "The resistance leaves out the perfect crystals' ballistic one. This method missed its lab check. As a share of what measured polycrystals show for each boundary crossed, which is itself uncertain by up to twofold, the median resistance of clean coincidence boundaries was about 90% in Al, 20% in Cu and 20% in Ni. Against less certain measurements it was about 50% in Au and 80% in Mo. Aluminium's coherent twin resisted 9 times as much as in its one measurement, in each of two programs. Earlier studies by this method missed too, as real boundaries in bulk metals resisted more than the calculated ones."}], "members": [{"member": "Cu (fcc)", "r²SCAN": 0.095, "PBEsol": 0.0944, "LAK": 0.0979}, {"member": "Al (fcc)", "r²SCAN": 0.217, "PBEsol": 0.201, "LAK": 0.221}, {"member": "CoAl (CsCl type)"}, {"member": "Ir (fcc)", "r²SCAN": 0.237, "PBEsol": 0.235, "LAK": 0.243, "PBEsol+SOC": 0.27}, {"member": "IrAl (CsCl type)", "note": "In r²SCAN, PBEsol, LAK and PBEsol+SOC: a crystal's potential in the slab strays from its bulk's by over 0.15 eV somewhere, so the slab may be too short. In the transmission's longer slab r²SCAN leaves a force of 0.18 eV/Å on a relaxed atom.", "r²SCAN": 7.05, "PBEsol": 6.05, "LAK": 8.81, "PBEsol+SOC": 7.03}, {"member": "Mo (bcc)", "note": "In the transmission's longer slab r²SCAN leaves a force of 0.11 eV/Å on a relaxed atom.", "r²SCAN": 0.875, "PBEsol": 0.842, "LAK": 0.918}, {"member": "Nb (bcc)", "note": "In the transmission's longer slab r²SCAN leaves a force of 0.10 eV/Å on a relaxed atom.", "r²SCAN": 0.522, "PBEsol": 0.509, "LAK": 0.538}, {"member": "NiAl (CsCl type)", "note": "Few or none of the search's random starts led straight to this form, so a lower one may well exist.", "r²SCAN": 0.734, "PBEsol": 0.711, "LAK": 0.76}, {"member": "Rh (fcc)", "r²SCAN": 0.176, "PBEsol": 0.182, "LAK": 0.169}, {"member": "RhAl (CsCl type)", "r²SCAN": 2.73, "PBEsol": 2.58, "LAK": 2.99}, {"member": "RuAl (CsCl type)", "note": "In PBEsol and LDA: the program warned of lost moment.", "r²SCAN": 1.61, "PBEsol": 1.52, "LDA": 1.51}, {"member": "Ta (bcc)", "note": "The bicrystal in which it was searched was distorted even in its grains' middles, so thicker grains may have another form. In the transmission's longer slab r²SCAN leaves a force of 0.10 eV/Å on a relaxed atom.", "r²SCAN": 1.18, "PBEsol": 1.08, "LAK": 1.33, "PBEsol+SOC": 1.09}, {"member": "V (bcc)"}, {"member": "W (bcc)", "note": "In the transmission's longer slab r²SCAN leaves a force of 0.12 eV/Å on a relaxed atom.", "r²SCAN": 1.55, "PBEsol": 1.44, "LAK": 1.8, "PBEsol+SOC": 1.6}]}]}